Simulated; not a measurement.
{"formula": "PaPuP2", "space_group": "R-3m", "property": "plasma frequency and Fermi velocity", "method": {"name": "r²SCAN", "program": "The DFT code and BoltzTraP2 26.3.1", "known_error": "In our tests on 28 metals, its plasma frequencies missed the measured ones by 13% in the median and were mostly too high, most of all in the magnets Fe and FeSn, at 1.7 and 2.6 times the measured."}, "notes": ["BoltzTraP2 interpolated the bands from 1794 irreducible k-points. The sums over the Fermi surface are at 300 K, without spin–orbit coupling. The plasma frequency is Drude's, unscreened. All electrons are taken to have one mean free path λ, which isn't calculated. Correlations that make electrons heavier are left out.", "In reality an actinide's 5f bands are much changed by spin–orbit coupling and by correlation, which are left out, so these figures are only a rough guide wherever those bands reach the Fermi level.", "These are the figures of the magnetic order that is given, and can change much with that order.", "The remaining notes are on the crystal's structure and ground state.", "Few compounds of Pa have been made, so a missing competing phase is likelier than usual.", "A partly filled 5f shell has several states in r²SCAN, and a calculation can end in one that is up to 0.1 eV per atom above the lowest, with another gap and another ranking of the magnetic orders. In our tests, r²SCAN's volumes for metals with moments on plutonium ran from 6% too small to 10% too large.", "The ground state's moments on plutonium are the spins alone, without the orbital moments that spin–orbit coupling brings. The real moments on plutonium, and their order, may be quite different, and in many such metals they vanish.", "DFT can miss strong correlation in the 5f bands of protactinium and plutonium, so the real states at the Fermi level may be quite different.", "r²SCAN can give a metal moments that are too large, or that the real one lacks, and can choose the wrong order."], "caution": "The crystal's structure or ground state is in some doubt; see the notes after the results.", "structure": {"cell": {"a": 3.98, "c": 19.816}, "sites": [["Pa", "3a", 0, 0, 0], ["Pu", "3b", 0, 0, 0.5], ["P", "6c", 0, 0, 0.252]], "relaxed_in": "r²SCAN", "starting_structure": "a calculated one from the Alexandria database"}, "values": {"plasma_frequency_eV": 2.11, "rms_fermi_velocity_1e5_m_per_s": 2.52, "resistivity_times_mean_free_path_1e-16_ohm_m2": 30.4, "lowest_plasma_frequency_eV": 2.09, "highest_plasma_frequency_eV": 2.15, "resistivity_times_mean_free_path_along_best_axis_1e-16_ohm_m2": 30.3, "resistivity_times_mean_free_path_along_worst_axis_1e-16_ohm_m2": 30.4, "spin_polarisation_of_current_percent": -86}, "ground_state": {"method": "r²SCAN", "program": "dft", "energy_above_hull_meV_per_atom": 0, "magnetic_order": "ferromagnetic"}, "notes_on_the_results": {"notes": ["The plasma frequency is 2.09 eV in the ab plane and 2.15 along c, with a root mean square of 2.11.", "The resistivity times λ is 30.4 × 10⁻¹⁶ Ω m² in the ab plane and 30.3 along c, with a harmonic mean of 30.4.", "The mean plasma frequency is 0.55 eV for the majority spin and 2.04 eV for the minority spin, which add in squares. In these sums the two spins have 0.13 and 0.48 states per eV and atom, with root-mean-square velocities of 1.43 and 2.73 × 10⁵ m/s. With one relaxation time, the current's spin polarisation is 86%, in favour of the minority spin.", "The remaining notes are on the crystal's structure and ground state.", "Spin–orbit coupling takes the ground state's density of states at the Fermi level from 0.68 to 0.84 per eV per atom. So large a change may come from a sharp peak, and is then unreliable."]}, "run_times": {"this_property": ["r²SCAN single point with band energies, 8 runs (4 atoms, 3,136 k-points, spin-polarised): from 37 s (bands at 266 k-points) to 90 s (bands at 897 k-points) on 16 vCPUs, summing to 9.2 min.", "BoltzTraP2, band interpolation and Boltzmann transport, 4 runs (4 atoms, 10 bands): from 5 s (98 irreducible k-points) to 21 s (1,794 irreducible k-points) on 4 vCPUs (Intel Xeon), summing to 40 s.", "Together these used 2.5 vCPU-hours."]}}